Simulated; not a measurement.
{"formula": "UCoSbH2", "space_group": "P6_3/mmc", "property": "band gap", "method": {"name": "HSE06, without phonons or spin–orbit coupling", "program": "dft", "known_error": "In our tests HSE06 closed several narrow gaps, of up to 0.3 eV, and an optical one of 0.75 eV. A zero can also be false where the real crystal has a lower symmetry."}, "notes": ["The run keeps the crystal's symmetry, so it could miss a gap that needs orbitals or charges to order.", "The remaining notes are on the crystal's structure and ground state.", "A partly filled 5f shell has several states in r²SCAN, and a calculation can end in one that is up to 0.1 eV per atom above the lowest, with another gap and another ranking of the magnetic orders. In our tests, r²SCAN's volumes for metals with moments on uranium ran from 4% too small to 7% too large.", "DFT can miss strong correlation in the 5f bands of uranium, so the real states at the Fermi level may be quite different.", "r²SCAN can give a metal moments that are too large, or that the real one lacks, and can choose the wrong order.", "r²SCAN puts the magnetic metals Cr, Fe and Co too low in energy beside many of their compounds, so this crystal's energy above the hull may be too high."], "caution": "Some of these results are doubtful; see the notes after them.", "structure": {"cell": {"a": 4.281, "c": 8.453}, "sites": [["U", "2a", 0, 0, 0], ["Co", "2c", "1/3", "2/3", 0.25], ["Sb", "2d", "1/3", "2/3", 0.75], ["H", "4f", "1/3", "2/3", 0.0628]], "relaxed_in": "r²SCAN", "starting_structure": "a calculated one, made by putting other elements into a structure from the Materials Project or the Crystallography Open Database and relaxing it with the learned potential PET-OMat"}, "values": {"band_gap_eV": 0.0}, "ground_state": {"method": "r²SCAN", "program": "dft", "energy_above_hull_meV_per_atom": 5, "band_gap_eV": 0.0, "band_gap_with_spin_orbit_eV": 0.0, "magnetic_order": "antiferromagnetic"}, "notes_on_the_results": {"notes": ["The moments change markedly in HSE06: one on Co is 1.07 μB, against 0.21 μB in r²SCAN.", "The remaining notes are on the crystal's structure and ground state.", "The ground state's moments on uranium are the spins alone, without the orbital moments that spin–orbit coupling brings. The real moments on uranium, and their order, may be quite different, and in many such metals they vanish.", "In its magnetic order, a distortion strains the crystal by up to 1.7% and shifts atoms by up to 0.08 Å, which is averaged out in the structure that is given."]}, "run_times": {"this_property": ["HSE06 single point with band energies, 2 runs (40 atoms, 36 k-points, bands at 12 k-points, spin-polarised): 3.9 to 4.0 h each on 32 vCPUs (Intel Xeon).", "PBEsol+U single point, 3 runs (40 atoms, 4 k-points, spin-polarised): 88 s to 7.3 min each on 4 vCPUs (Intel Xeon), summing to 11 min.", "PBEsol+U search for the lowest filling of the orbitals (40 atoms, 4 k-points, spin-polarised, light settings): 18 min on 16 vCPUs (Intel Xeon).", "HSE06 single point with band energies, with its SCF unconverged, 5 runs (40 atoms, 36 k-points, bands at 12 k-points, spin-polarised): 9.4 to 35 min each on 32 vCPUs (Intel Xeon), summing to 1.7 h.", "Together these used 314 vCPU-hours."]}}